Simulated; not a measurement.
{"series": "The Te–Y system: Hall coefficients", "what_changes": "the structure, and the share of Y where the formulas differ", "about": "These values are gathered from the members' own records, and the series may have further members that aren't given here. A pair of members is compared in the methods that have both. The methods disagree on it if two put it in opposite orders, each by more than any stated margin, and it's otherwise too close to tell if one is within that margin. Signs are counted likewise. A percentage is null where the mean size is within the margin. Agreement between methods doesn't show that they're right.", "quantities": [{"quantity": "the mean weak-field Hall coefficient at 295 K, for equal mean free paths, in 1e-10 m³/C", "methods_and_checks": ["Plane-wave PAW DFT, on perfect crystals at zero pressure, some of which may really be disordered, or stable only at another pressure or temperature. The main method is r²SCAN. Every method takes the main one's 0 K lattice. The transport is semiclassical, and the scattering isn't calculated: all states are assumed to have equal paths. The mean is a third of the Hall tensor's trace, and is negative for electrons. Our Hall coefficients missed their lab check, which was fixed beforehand for equal paths. In 15 nonmagnetic compounds at room temperature, two of them silicides and none an aluminide, the main method's differed from the measured ones by a median 59%, with one sign wrong, and 5 of 14 elements' signs were wrong too. For equal times the compounds' differed by 57%, with no sign wrong. With the phonons' own scattering they differed by 39%, with no sign wrong, in the 14 that gave a value. Most of the measurements are of films or were read off figures, and three doubtful ones were left out. Other studies of three of our worst misses, which we looked for only afterwards, differ from those used by up to tenfold and lie nearer to ours, so these figures may overstate our errors up to twofold."], "members": [{"member": "YTe3 (Cmcm)", "note": "Dispersion may matter to its structure, and was left out, so any weakly bound layers or chains may lie too far apart. In HSE06 the program warned of a possible lower state, with a gap or unpaired spins, though true metals can get that warning too. None was searched for. In r²SCAN its ρλ differs 240-fold between directions, so a polycrystal's Hall coefficient can lie far from this mean. In r²SCAN, PBEsol, LAK, HSE06 and r²SCAN with spin–orbit coupling it conducts so poorly in some direction that the Hall components with the current or the Hall voltage along it, and so their mean, may be numerically unsure.", "r²SCAN": -3.19, "PBEsol": -3.0, "LAK": -3.46, "HSE06": -3.3, "r²SCAN with spin–orbit coupling": -5.54}, {"member": "YTe2 (P4/nmm)", "note": "Dispersion may matter to its structure, and was left out, so any weakly bound layers or chains may lie too far apart. In r²SCAN its ρλ differs 440-fold between directions, so a polycrystal's Hall coefficient can lie far from this mean. In r²SCAN, PBEsol, LAK, HSE06 and r²SCAN with spin–orbit coupling it conducts so poorly in some direction that the Hall components with the current or the Hall voltage along it, and so their mean, may be numerically unsure.", "r²SCAN": -10.3, "PBEsol": -14.4, "LAK": -10.3, "HSE06": -2.84, "r²SCAN with spin–orbit coupling": -16.4}, {"member": "YTe (Fm-3m)", "note": "Dispersion may matter to its structure, and was left out, so any weakly bound layers or chains may lie too far apart. Its lattice has imaginary harmonic phonons at 295 K in r²SCAN, PBEsol and RPBE, of up to 4.2i meV. Whether the real crystal keeps this structure wasn't calculated. In r²SCAN, PBEsol and RPBE the program warned that its phonons hadn't converged with their meshes.", "r²SCAN": -2.92, "PBEsol": -2.91, "LAK": -2.9, "HSE06": -2.92, "r²SCAN with spin–orbit coupling": -2.88}], "agreement": {"margin": 0.05, "all methods": {"on_each_member's_sign": {"agree": 3, "disagree": 0}, "on_each_pair's_order": {"agree": 1, "disagree": 2}}, "PBEsol against r²SCAN": {"on_each_member's_sign": {"agree": 3, "disagree": 0}, "on_each_pair's_order": {"agree": 3, "disagree": 0}, "mean_difference": -1.3, "mean_absolute_difference_as_percent_of_the_mean_size": 26.2, "mean_absolute_difference_in_changes_between_members_as_percent_of_their_mean_size": 58.1}, "LAK against r²SCAN": {"on_each_member's_sign": {"agree": 3, "disagree": 0}, "on_each_pair's_order": {"agree": 3, "disagree": 0}, "mean_difference": -0.0833, "mean_absolute_difference_as_percent_of_the_mean_size": 1.8, "mean_absolute_difference_in_changes_between_members_as_percent_of_their_mean_size": 3.9}, "HSE06 against r²SCAN": {"on_each_member's_sign": {"agree": 3, "disagree": 0}, "on_each_pair's_order": {"agree": 1, "disagree": 2}, "mean_difference": 2.45, "mean_absolute_difference_as_percent_of_the_mean_size": 46.1, "mean_absolute_difference_in_changes_between_members_as_percent_of_their_mean_size": 102.6}, "r²SCAN with spin–orbit coupling against r²SCAN": {"on_each_member's_sign": {"agree": 3, "disagree": 0}, "on_each_pair's_order": {"agree": 3, "disagree": 0}, "mean_difference": -2.8, "mean_absolute_difference_as_percent_of_the_mean_size": 51.7, "mean_absolute_difference_in_changes_between_members_as_percent_of_their_mean_size": 83.2}}}, {"quantity": "the mean weak-field Hall coefficient at 295 K, for equal relaxation times, in 1e-10 m³/C", "methods_and_checks": ["Plane-wave PAW DFT, on perfect crystals at zero pressure, some of which may really be disordered, or stable only at another pressure or temperature. The main method is r²SCAN. Every method takes the main one's 0 K lattice. The transport is semiclassical, and the scattering isn't calculated: all states are assumed to have equal times. The mean is a third of the Hall tensor's trace, and is negative for electrons. Our Hall coefficients missed their lab check, which was fixed beforehand for equal paths. In 15 nonmagnetic compounds at room temperature, two of them silicides and none an aluminide, the main method's differed from the measured ones by a median 59%, with one sign wrong, and 5 of 14 elements' signs were wrong too. For equal times the compounds' differed by 57%, with no sign wrong. With the phonons' own scattering they differed by 39%, with no sign wrong, in the 14 that gave a value. Most of the measurements are of films or were read off figures, and three doubtful ones were left out. Other studies of three of our worst misses, which we looked for only afterwards, differ from those used by up to tenfold and lie nearer to ours, so these figures may overstate our errors up to twofold."], "members": [{"member": "YTe3 (Cmcm)", "note": "Dispersion may matter to its structure, and was left out, so any weakly bound layers or chains may lie too far apart. In HSE06 the program warned of a possible lower state, with a gap or unpaired spins, though true metals can get that warning too. None was searched for. In r²SCAN its ρλ differs 240-fold between directions, so a polycrystal's Hall coefficient can lie far from this mean. In r²SCAN, PBEsol, LAK, HSE06 and r²SCAN with spin–orbit coupling it conducts so poorly in some direction that the Hall components with the current or the Hall voltage along it, and so their mean, may be numerically unsure.", "r²SCAN": -3.22, "PBEsol": -2.61, "LAK": -5.21, "HSE06": -4.92, "r²SCAN with spin–orbit coupling": -7.65}, {"member": "YTe2 (P4/nmm)", "note": "Dispersion may matter to its structure, and was left out, so any weakly bound layers or chains may lie too far apart. In r²SCAN its ρλ differs 440-fold between directions, so a polycrystal's Hall coefficient can lie far from this mean. In r²SCAN, PBEsol, LAK, HSE06 and r²SCAN with spin–orbit coupling it conducts so poorly in some direction that the Hall components with the current or the Hall voltage along it, and so their mean, may be numerically unsure.", "r²SCAN": -10.8, "PBEsol": -7.17, "LAK": -9.7, "HSE06": -11.3, "r²SCAN with spin–orbit coupling": -15.4}, {"member": "YTe (Fm-3m)", "note": "Dispersion may matter to its structure, and was left out, so any weakly bound layers or chains may lie too far apart. Its lattice has imaginary harmonic phonons at 295 K in r²SCAN, PBEsol and RPBE, of up to 4.2i meV. Whether the real crystal keeps this structure wasn't calculated. In r²SCAN, PBEsol and RPBE the program warned that its phonons hadn't converged with their meshes.", "r²SCAN": -2.85, "PBEsol": -2.79, "LAK": -2.86, "HSE06": -2.81, "r²SCAN with spin–orbit coupling": -2.84}], "agreement": {"margin": 0.05, "all methods": {"on_each_member's_sign": {"agree": 3, "disagree": 0}, "on_each_pair's_order": {"agree": 2, "disagree": 1}}, "PBEsol against r²SCAN": {"on_each_member's_sign": {"agree": 3, "disagree": 0}, "on_each_pair's_order": {"agree": 2, "disagree": 1}, "mean_difference": 1.43, "mean_absolute_difference_as_percent_of_the_mean_size": 25.5, "mean_absolute_difference_in_changes_between_members_as_percent_of_their_mean_size": 44.9}, "LAK against r²SCAN": {"on_each_member's_sign": {"agree": 3, "disagree": 0}, "on_each_pair's_order": {"agree": 3, "disagree": 0}, "mean_difference": -0.3, "mean_absolute_difference_as_percent_of_the_mean_size": 18.4, "mean_absolute_difference_in_changes_between_members_as_percent_of_their_mean_size": 38.9}, "HSE06 against r²SCAN": {"on_each_member's_sign": {"agree": 3, "disagree": 0}, "on_each_pair's_order": {"agree": 3, "disagree": 0}, "mean_difference": -0.72, "mean_absolute_difference_as_percent_of_the_mean_size": 13.3, "mean_absolute_difference_in_changes_between_members_as_percent_of_their_mean_size": 21.9}, "r²SCAN with spin–orbit coupling against r²SCAN": {"on_each_member's_sign": {"agree": 3, "disagree": 0}, "on_each_pair's_order": {"agree": 3, "disagree": 0}, "mean_difference": -3.01, "mean_absolute_difference_as_percent_of_the_mean_size": 53.6, "mean_absolute_difference_in_changes_between_members_as_percent_of_their_mean_size": 58.0}}}, {"quantity": "the transverse magnetoresistance at 295 K, in 10 T and for a path of 10 nm, in %", "methods_and_checks": ["Plane-wave PAW DFT, on perfect crystals at zero pressure, some of which may really be disordered, or stable only at another pressure or temperature. The main method is r²SCAN. Every method takes the main one's 0 K lattice. The transport is semiclassical, and the scattering isn't calculated: all states are assumed to have equal paths. It's a mean over three axes at right angles, and has no lab check."], "members": [{"member": "YTe3 (Cmcm)", "note": "Dispersion may matter to its structure, and was left out, so any weakly bound layers or chains may lie too far apart. In HSE06 the program warned of a possible lower state, with a gap or unpaired spins, though true metals can get that warning too. None was searched for.", "r²SCAN": 1.7, "PBEsol": 1.4, "LAK": 2.0, "HSE06": 2.1, "r²SCAN with spin–orbit coupling": 1.2}, {"member": "YTe2 (P4/nmm)", "note": "Dispersion may matter to its structure, and was left out, so any weakly bound layers or chains may lie too far apart.", "r²SCAN": 1.3, "PBEsol": 0.89, "LAK": 1.4, "HSE06": 1.0, "r²SCAN with spin–orbit coupling": 1.6}, {"member": "YTe (Fm-3m)", "note": "Dispersion may matter to its structure, and was left out, so any weakly bound layers or chains may lie too far apart. Its lattice has imaginary harmonic phonons at 295 K in r²SCAN, PBEsol and RPBE, of up to 4.2i meV. Whether the real crystal keeps this structure wasn't calculated. In r²SCAN, PBEsol and RPBE the program warned that its phonons hadn't converged with their meshes.", "r²SCAN": 0.89, "PBEsol": 0.87, "LAK": 0.89, "HSE06": 0.87, "r²SCAN with spin–orbit coupling": 0.75}], "agreement": {"margin": 0.01, "all methods": {"on_each_member's_sign": {"agree": 3, "disagree": 0}, "on_each_pair's_order": {"agree": 2, "disagree": 1}}, "PBEsol against r²SCAN": {"on_each_member's_sign": {"agree": 3, "disagree": 0}, "on_each_pair's_order": {"agree": 3, "disagree": 0}, "mean_difference": -0.243, "mean_absolute_difference_as_percent_of_the_mean_size": 18.8, "mean_absolute_difference_in_changes_between_members_as_percent_of_their_mean_size": 48.1}, "LAK against r²SCAN": {"on_each_member's_sign": {"agree": 3, "disagree": 0}, "on_each_pair's_order": {"agree": 3, "disagree": 0}, "mean_difference": 0.133, "mean_absolute_difference_as_percent_of_the_mean_size": 10.3, "mean_absolute_difference_in_changes_between_members_as_percent_of_their_mean_size": 37.0}, "HSE06 against r²SCAN": {"on_each_member's_sign": {"agree": 3, "disagree": 0}, "on_each_pair's_order": {"agree": 3, "disagree": 0}, "mean_difference": 0.0267, "mean_absolute_difference_as_percent_of_the_mean_size": 18.5, "mean_absolute_difference_in_changes_between_members_as_percent_of_their_mean_size": 86.4}, "r²SCAN with spin–orbit coupling against r²SCAN": {"on_each_member's_sign": {"agree": 3, "disagree": 0}, "on_each_pair's_order": {"agree": 2, "disagree": 1}, "mean_difference": -0.113, "mean_absolute_difference_as_percent_of_the_mean_size": 24.2, "mean_absolute_difference_in_changes_between_members_as_percent_of_their_mean_size": 98.8}}}]}